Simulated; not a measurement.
{"formula": "Ni2Ga", "space_group": "P6_3/mmc", "property": "orbital make-up of the electronic states", "method": {"name": "r²SCAN, with Löwdin's projections of the states", "program": "our DFT code", "known_error": "In our tests on 61 crystals, our DFT code and VASP agreed within 0.05 eV on a centre and 1 point on a share nine times in ten, but another choice of orbitals often changes a share by 10 to 60% of itself, and typically moves a centre by 0.1 eV, or by 0.3 for an early metal's d and 0.7 for a metal's p."}, "notes": ["Our DFT code projects the states on free atoms' orbitals, made orthogonal by Löwdin's method, and our own script averages over energy, so counts and shares are approximate.", "A shell's centre is the mean energy of the middle 80% of its filled states, over all its element's atoms, and its marks are the means around their 10% and 90% points. Its count includes its share of the bonds, so a formally empty shell has one too.", "Energies are from the Fermi level, and states are counted down to −12 eV, or −17 for Ga 4s and Ga 4p. A shell may have gaps between its marks, so its centre is a mean and needn't be a level. Weight in a distant band can pull a mark far out, and the centre too.", "Densities of states are of both spins, and are converged to about 5%, except beside narrow peaks and in dips. Those at the Fermi level are averaged over about 0.1 eV, so beside a steep edge they take in its tail.", "The rest of the states lies in shells that aren't named, such as most elements' outer s, or in no orbital, as between the atoms. Most metals' empty p shells aren't projected on, so their neighbours' counts and shares take in part of that weight.", "The remaining notes are on the crystal's structure and ground state.", "A real form can lie above another if it is made at high pressure or temperature. DFT can also misrank two forms, as r²SCAN puts rutile above anatase, and hcp Co above bcc."], "structure": {"cell": {"a": 3.998, "c": 4.962}, "sites": [["Ni", "2a", 0, 0, 0], ["Ni", "2c", "1/3", "2/3", 0.25], ["Ga", "2d", "1/3", "2/3", 0.75]], "relaxed_in": "r²SCAN", "starting_structure": "a calculated one from the Materials Project"}, "values": {"filled_shells": {"Ni 3d": {"electrons_per_atom": 8.9, "centre_eV": -1.81, "lower_mark_eV": -3.6, "upper_mark_eV": -0.6}, "Ga 4s": {"electrons_per_atom": 1.3, "centre_eV": -7.4, "lower_mark_eV": -9.8, "upper_mark_eV": -3.5}, "Ga 4p": {"electrons_per_atom": 2.5, "centre_eV": -4.03, "lower_mark_eV": -7.7, "upper_mark_eV": -1.4}}, "states_at_the_fermi_level_per_eV_per_atom": 0.39, "mean_states_per_eV_per_atom_in_ranges_from_the_fermi_level": {"−1.5 to 0 eV": 1.84, "−0.3 to 0 eV": 0.71, "0 to 0.3 eV": 0.35, "0 to 1.5 eV": 0.36}, "shares_at_the_fermi_level_percent": {"Ni 3d": 76, "Ga 4p": 16, "Ga 4s": 2, "the rest": 6}, "states_at_the_fermi_level_per_eV_per_atom_of_its_element": {"Ni 3d": 0.44, "Ga 4s": 0.025, "Ga 4p": 0.19}}, "ground_state": {"method": "r²SCAN", "program": "our DFT code", "energy_above_hull_meV_per_atom": 32, "magnetic_order": "none"}, "notes_on_the_results": {"notes": ["Within 1.5 eV of the Fermi level the density of states, per eV and atom and averaged over about 0.1 eV, is highest (3.58) at −0.95 eV. It stays above half of that from −1.73 to −0.73 eV. Within 1.5 eV of the Fermi level it is lowest (0.22) at the upper end of that range.", "The remaining notes are on the crystal's structure and ground state.", "The crystal lies 32 meV per atom above another structure of this formula, one built by analogy with a form of Pt₂Ga, in space group Pmma."]}, "run_times": {"this_property": ["Our DFT code, r²SCAN single point with density of states (6 atoms, 700 k-points, 4,693-point k-mesh for the density of states): 24 s on 4 vCPUs (AMD EPYC)."]}}